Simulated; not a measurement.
{"formula": "RbRuS2", "space_group": "C2/c", "property": "band gap", "method": {"name": "HSE06, without phonons or spin–orbit coupling", "program": "dft", "known_error": "In our one test on a magnet of a 4d or 5d metal HSE06's gap was about 2 eV wider than the measured one, and in 44 magnetic insulators of 3d metals it missed by 0.7 eV on average."}, "notes": ["HSE06's band edges were sought on its k-mesh, at points where the ground state's bands lie at or near their edges, and where its own levels pointed to a narrower gap. So a place that symmetry doesn't fix is usually taken from those bands, and is only rough.", "An atomic sphere holds only a third to three quarters of a 4d or 5d ion's spin.", "Coordinates of k are in the reciprocal axes of the conventional cell.", "The remaining notes are on the crystal's structure and ground state.", "r²SCAN+rVV10 can choose the wrong magnetic order, or give one to a crystal that really has none."], "caution": "Some of these results are doubtful; see the notes after them.", "values": {"band_gap_eV": 0.97, "gap_type": "indirect", "valence_top_at": "near k = (0.27, 0.01, −0.54)", "conduction_bottom_at": "near k = (0, 0.63, 0)", "least_direct_gap_eV": 1.14, "least_direct_gap_at": "near k = (0.2, 0.02, −0.45)", "sizes_of_the_largest_moments_within_atomic_spheres_μB": {"Ru": 1.25}}, "structure": {"cell": {"a": 7.17, "b": 11.368, "c": 5.425, "beta": 112.38}, "sites": [["Rb", "4e", 0, 0.1423, 0.25], ["Ru", "4e", 0, 0.5001, 0.25], ["S", "8f", 0.1949, 0.3894, 0.0991]], "relaxed_in": "r²SCAN+rVV10", "starting_structure": "a calculated one, made by putting other elements into a structure from the Materials Project or the Crystallography Open Database and relaxing it with the learned potential PET-OMat"}, "ground_state": {"method": "r²SCAN+rVV10", "program": "dft", "energy_above_hull_meV_per_atom": 94, "band_gap_eV": 0.16, "magnetic_order": "antiferromagnetic"}, "notes_on_the_results": {"notes": ["HSE06 can hold up moments and open a false gap in a compound of a 4d or 5d metal that is really a metal, as many ruthenates and molybdates are.", "The remaining notes are on the crystal's structure and ground state.", "Calculated moments can open a gap as narrow as this crystal's in one that is really a metal, as r²SCAN's do in TaSe₂, though a real gap may also be wider.", "The ground state leaves out spin–orbit coupling, which is strong on Ru, and can change or remove the moments, and with them the order and any gap."]}, "run_times": {"this_property": ["HSE06 single point with band energies, 3 runs (8 atoms, 36 k-points, spin-polarised): from 41 s (bands at 16 k-points) to 68 s (bands at 10 k-points) on 16 vCPUs (Intel Xeon), summing to 2.8 min.", "PBEsol+U single point, 2 runs (8 atoms, 18 k-points, spin-polarised): 9 s each on 4 vCPUs (Intel Xeon).", "PBEsol+U search for the lowest filling of the orbitals (8 atoms, 18 k-points, spin-polarised, light settings): 7 s on 4 vCPUs (Intel Xeon).", "Together these used 46 vCPU-minutes."]}}